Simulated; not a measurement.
{"material": "amorphous Zr₀.₇Sc₀.₃O₁.₁₃N₀.₄₈ on GaN", "family": "amorphous insulators on GaN and silicon carbide", "design": {"channel": "GaN", "host": "Zr", "guest": "Sc", "share": 0.3, "nitrogen": 0.3}, "what": "one cell of amorphous Zr₀.₇Sc₀.₃O₁.₁₃N₀.₄₈", "formula": "Sc12Zr28N20O44", "method": "Quenched from the melt with the learned potential PET-MAD, which also gave the vibrations, and relaxed with its cell in r²SCAN (our DFT code). The gap with vibrations is from one snapshot, so its difference from the gap at rest is noisy. A gap is at Γ. It passes over one filled level for every 20 anions, and up to as many empty ones that are spread over fewer than ten atoms. The optical permittivity is from r²SCAN in VASP.", "check_against_measurements": {"summary": "Barriers for holes were compared with 18 photoemission values from three groups, mostly of simple oxides on GaN. A change of insulator within one group's values was 0.63 eV off, against 1.03 eV for predicting no change, but among the metal oxides alone it was hardly better than predicting no change. Barriers for electrons failed the same check (1.6 eV off, no better than no change), and oxynitrides, the interface's own dipole and the other properties are unchecked.", "properties": {"barrier for holes": {"bar": "missed, with an error in a change of 0.63 eV, where 0.5 was allowed and predicting no change gives 1.03", "least_change_taken_as_resolved": "0.65 eV"}}, "failed": {"barrier for electrons": "an error in a change of 1.63 eV, against a bar of 0.50 and 1.60 for predicting no change"}}, "caveats": ["The hybrid's gaps of these glasses can miss those of real films by about 2 eV either way. Silica's is 9.9 eV against a measured 8.9 (Afanas'ev and Stesmans, 2000), and MgO's barriers on GaN are 2.3 eV for holes and 0.1 for electrons, against a measured 1.2 and 2.8 (Supardan and colleagues, 2019)."], "caution": "Some of these results are doubtful; see the notes after them.", "quench_ps": 14.4, "partly_crystallised": false, "density_g_cm3": 4.902, "optical_permittivity_zz": 5.496, "gap_ev": {"r2scan": 3.023, "hse06": 3.831, "dielectric_dependent_pbe0": 4.044, "dielectric_dependent_pbe0_with_vibrations": 3.969}, "cations": {"Sc": {"anions_around": 5.833, "median_bond_angstrom": 2.105}, "Zr": {"anions_around": 6.107, "median_bond_angstrom": 2.156}}, "largest_force_left_ev_angstrom": 0.051, "structure_from_learned_potential": {"lattice_angstrom": [[11.131, 0.0, 0.0], [0.0, 11.131, 0.0], [0.0, 0.0, 11.131]], "sites_fractional": [["O", 0.0328, 0.6971, 0.8908], ["O", 0.0919, 0.8078, 0.1682], ["O", 0.291, 0.5867, 0.7065], ["O", 0.0239, 0.3888, 0.5897], ["N", 0.7788, 0.802, 0.8375], ["O", 0.7103, 0.5844, 0.0014], ["Zr", 0.1065, 0.001, 0.4606], ["Zr", 0.9257, 0.1814, 0.995], ["Zr", 0.2482, 0.9165, 0.7434], ["O", 0.1726, 0.023, 0.2806], ["Zr", 0.497, 0.1406, 0.3931], ["O", 0.9608, 0.0582, 0.5726], ["N", 0.8132, 0.3151, 0.4012], ["Zr", 0.4716, 0.3851, 0.8822], ["Zr", 0.7412, 0.9008, 0.9973], ["O", 0.3638, 0.5367, 0.9342], ["Sc", 0.4565, 0.659, 0.7139], ["Zr", 0.1061, 0.4169, 0.1071], ["N", 0.6048, 0.8134, 0.0981], ["O", 0.5709, 0.3909, 0.0403], ["Sc", 0.7581, 0.4113, 0.0551], ["Sc", 0.6917, 0.365, 0.5286], ["Zr", 0.6233, 0.9019, 0.2679], ["O", 0.4321, 0.8595, 0.6894], ["N", 0.1156, 0.4318, 0.8326], ["N", 0.2721, 0.4256, 0.1993], ["Zr", 0.1917, 0.6077, 0.8629], ["O", 0.7805, 0.8487, 0.3477], ["O", 0.4589, 0.6817, 0.5253], ["N", 0.2461, 0.5164, 0.4567], ["Sc", 0.6814, 0.7181, 0.49], ["O", 0.3574, 0.2328, 0.3121], ["O", 0.8321, 0.8024, 0.5878], ["N", 0.02, 0.855, 0.4038], ["Zr", 0.4496, 0.8283, 0.9823], ["N", 0.224, 0.894, 0.5598], ["Sc", 0.2597, 0.878, 0.2019], ["N", 0.0179, 0.1913, 0.8176], ["O", 0.7415, 0.5419, 0.5], ["Sc", 0.9404, 0.2329, 0.5068], ["N", 0.5339, 0.2202, 0.7962], ["N", 0.2967, 0.0934, 0.7897], ["O", 0.5859, 0.718, 0.3246], ["Zr", 0.2057, 0.4444, 0.6368], ["Zr", 0.0544, 0.1594, 0.234], ["Sc", 0.4309, 0.0995, 0.9263], ["Sc", 0.9383, 0.0378, 0.7506], ["N", 0.3693, 0.2588, 0.0011], ["O", 0.7318, 0.013, 0.1596], ["O", 0.363, 0.9757, 0.0449], ["Zr", 0.9431, 0.749, 0.7355], ["O", 0.1618, 0.5897, 0.0481], ["Zr", 0.3875, 0.61, 0.3794], ["Zr", 0.6223, 0.6287, 0.1651], ["N", 0.8621, 0.2766, 0.1472], ["N", 0.0587, 0.653, 0.6161], ["O", 0.276, 0.2965, 0.5509], ["O", 0.6073, 0.8848, 0.5289], ["O", 0.6668, 0.0637, 0.3925], ["O", 0.6356, 0.6981, 0.6655], ["O", 0.0586, 0.3553, 0.2763], ["O", 0.4752, 0.5324, 0.2165], ["Zr", 0.3998, 0.2035, 0.658], ["Sc", 0.9999, 0.6889, 0.0663], ["O", 0.1085, 0.1971, 0.4226], ["N", 0.8051, 0.2833, 0.653], ["O", 0.5342, 0.2678, 0.5242], ["Zr", 0.4359, 0.3226, 0.1596], ["O", 0.4082, 0.0636, 0.5375], ["Sc", 0.8903, 0.4481, 0.2866], ["Zr", 0.7139, 0.188, 0.7851], ["O", 0.5733, 0.9658, 0.893], ["Zr", 0.7656, 0.1787, 0.2714], ["O", 0.4549, 0.9604, 0.327], ["O", 0.562, 0.5012, 0.7696], ["O", 0.8604, 0.8018, 0.1008], ["O", 0.7337, 0.507, 0.224], ["Zr", 0.9366, 0.9057, 0.2404], ["O", 0.3235, 0.3453, 0.7624], ["N", 0.293, 0.7598, 0.3597], ["Zr", 0.1884, 0.25, 0.8768], ["N", 0.8637, 0.5571, 0.7417], ["Zr", 0.4032, 0.8716, 0.4978], ["O", 0.5404, 0.7287, 0.8595], ["O", 0.9831, 0.5831, 0.3865], ["O", 0.5795, 0.2294, 0.243], ["O", 0.7437, 0.0273, 0.6815], ["O", 0.9802, 0.0394, 0.1086], ["Zr", 0.9321, 0.3729, 0.778], ["Zr", 0.9201, 0.541, 0.5561], ["Zr", 0.121, 0.7085, 0.4487], ["Sc", 0.804, 0.9637, 0.4952], ["O", 0.2854, 0.7824, 0.8658], ["Sc", 0.3316, 0.5751, 0.1025], ["O", 0.9477, 0.5157, 0.1141], ["O", 0.0556, 0.9049, 0.7606], ["N", 0.8066, 0.3138, 0.9023], ["O", 0.3646, 0.7466, 0.1199], ["Zr", 0.6327, 0.8759, 0.7223], ["Zr", 0.7052, 0.6162, 0.8236], ["O", 0.8151, 0.0591, 0.9024], ["Zr", 0.2245, 0.3477, 0.3718], ["N", 0.917, 0.0796, 0.3377], ["N", 0.1045, 0.2435, 0.0484]]}, "structure_after_r2scan": {"lattice_angstrom": [[11.02, 0.049, 0.023], [0.049, 11.117, 0.031], [0.023, 0.031, 11.276]], "sites_fractional": [["O", 0.0326, 0.6961, 0.8906], ["O", 0.0915, 0.8052, 0.1697], ["O", 0.2935, 0.5855, 0.707], ["O", 0.0226, 0.3904, 0.5876], ["N", 0.7798, 0.8023, 0.8381], ["O", 0.7079, 0.5846, 0.004], ["Zr", 0.1066, 0.0013, 0.4582], ["Zr", 0.9258, 0.1811, 0.9963], ["Zr", 0.2481, 0.9153, 0.7412], ["O", 0.1744, 0.0215, 0.2794], ["Zr", 0.4974, 0.1406, 0.3943], ["O", 0.9623, 0.0588, 0.5725], ["N", 0.8121, 0.3141, 0.402], ["Zr", 0.4716, 0.3833, 0.8819], ["Zr", 0.741, 0.9019, 0.9974], ["O", 0.3625, 0.5334, 0.936], ["Sc", 0.4574, 0.6607, 0.7131], ["Zr", 0.1011, 0.4168, 0.1087], ["N", 0.6036, 0.8161, 0.0989], ["O", 0.5679, 0.39, 0.0412], ["Sc", 0.7567, 0.4104, 0.0573], ["Sc", 0.6916, 0.365, 0.5303], ["Zr", 0.6246, 0.9034, 0.2675], ["O", 0.4317, 0.8591, 0.687], ["N", 0.1152, 0.4323, 0.8284], ["N", 0.2694, 0.4203, 0.1958], ["Zr", 0.1935, 0.6063, 0.8634], ["O", 0.7814, 0.8478, 0.3476], ["O", 0.4652, 0.6824, 0.5239], ["N", 0.2495, 0.5198, 0.4543], ["Sc", 0.6779, 0.7168, 0.4924], ["O", 0.3584, 0.2359, 0.3152], ["O", 0.8329, 0.7989, 0.5868], ["N", 0.0195, 0.8558, 0.403], ["Zr", 0.4484, 0.8275, 0.9831], ["N", 0.2219, 0.891, 0.5585], ["Sc", 0.2581, 0.8752, 0.2018], ["N", 0.0181, 0.1917, 0.8187], ["O", 0.7413, 0.5414, 0.4992], ["Sc", 0.9424, 0.2328, 0.5055], ["N", 0.5334, 0.2186, 0.7947], ["N", 0.2963, 0.0928, 0.787], ["O", 0.5852, 0.7197, 0.3236], ["Zr", 0.2058, 0.4475, 0.6354], ["Zr", 0.0576, 0.1597, 0.2325], ["Sc", 0.429, 0.0974, 0.9237], ["Sc", 0.9387, 0.0398, 0.7499], ["N", 0.3699, 0.2566, 0.9983], ["O", 0.7377, 0.0104, 0.1607], ["O", 0.3591, 0.9739, 0.0417], ["Zr", 0.9437, 0.7495, 0.7376], ["O", 0.1593, 0.5865, 0.0468], ["Zr", 0.3919, 0.6137, 0.3782], ["Zr", 0.6197, 0.63, 0.1656], ["N", 0.8616, 0.2753, 0.1472], ["N", 0.0623, 0.6527, 0.6185], ["O", 0.2764, 0.3011, 0.5504], ["O", 0.6095, 0.886, 0.5305], ["O", 0.6694, 0.0621, 0.3917], ["O", 0.6374, 0.6986, 0.6681], ["O", 0.056, 0.3566, 0.2759], ["O", 0.4723, 0.5328, 0.2186], ["Zr", 0.3994, 0.2049, 0.6566], ["Sc", 0.9988, 0.6888, 0.0651], ["O", 0.1109, 0.1979, 0.4198], ["N", 0.8057, 0.2832, 0.654], ["O", 0.5362, 0.2659, 0.5244], ["Zr", 0.4348, 0.3176, 0.1573], ["O", 0.4057, 0.0643, 0.5363], ["Sc", 0.887, 0.4546, 0.2918], ["Zr", 0.7139, 0.1872, 0.7849], ["O", 0.5735, 0.9643, 0.8939], ["Zr", 0.7663, 0.18, 0.2735], ["O", 0.4563, 0.9622, 0.3286], ["O", 0.5625, 0.5021, 0.7725], ["O", 0.8609, 0.8031, 0.0997], ["O", 0.7288, 0.5057, 0.2262], ["Zr", 0.9356, 0.9068, 0.2387], ["O", 0.3254, 0.3453, 0.7608], ["N", 0.2957, 0.7639, 0.3604], ["Zr", 0.1867, 0.2516, 0.8755], ["N", 0.8624, 0.5576, 0.7419], ["Zr", 0.4056, 0.8734, 0.4972], ["O", 0.5389, 0.7297, 0.8584], ["O", 0.9833, 0.5845, 0.3906], ["O", 0.5786, 0.2232, 0.2406], ["O", 0.7453, 0.0262, 0.6826], ["O", 0.9843, 0.04, 0.1099], ["Zr", 0.9295, 0.3737, 0.7771], ["Zr", 0.921, 0.5454, 0.5584], ["Zr", 0.1242, 0.7114, 0.4518], ["Sc", 0.8066, 0.9599, 0.495], ["O", 0.2854, 0.7807, 0.8631], ["Sc", 0.3295, 0.5718, 0.1022], ["O", 0.9429, 0.519, 0.1188], ["O", 0.0545, 0.9041, 0.7596], ["N", 0.8052, 0.3159, 0.9027], ["O", 0.3639, 0.7432, 0.1183], ["Zr", 0.6335, 0.8755, 0.7231], ["Zr", 0.7042, 0.6166, 0.8274], ["O", 0.8165, 0.0595, 0.9031], ["Zr", 0.2235, 0.3506, 0.3716], ["N", 0.9197, 0.0799, 0.3381], ["N", 0.1029, 0.245, 0.0467]]}, "notes_on_the_results": {"known_limit": "Against 12 measured cases on GaN and SiC, ten of this method's conduction edges were within about 0.8 eV, as often high as low. MgO's was about 3 eV too low, and that of an oxide of Al and Ti 1.5 eV too high. So a change in the barrier for electrons between insulators was no better than predicting none. "}, "run_times": ["r²SCAN and HSE06 on the channel's crystal in our DFT code (4 atoms): 11 s on 16 vCPUs (Intel Xeon).", "melt, quench and vibrations of the glass with PET-MAD, 6 runs (104 atoms): 1,438 to 1,556 s each on 4 vCPUs (AMD EPYC).", "r²SCAN relaxation of the glass in our DFT code, 6 runs (104 atoms): 113 to 595 s each on 16 vCPUs (AMD EPYC, Intel Xeon).", "levels of the glass in our DFT code, once with HSE06 and twice with dielectric-dependent PBE0, 6 runs (104 atoms): 227 to 418 s each on 16 vCPUs (AMD EPYC, Intel Xeon).", "melt and quench of the insulator on the channel with PET-MAD, 10 runs (288 atoms): 774 to 1,894 s each on 16 vCPUs (AMD EPYC).", "r²SCAN relaxation of the stack in our DFT code, 10 runs (378 atoms): 366 to 869 s each on 16 vCPUs (AMD EPYC, Intel Xeon)."]}